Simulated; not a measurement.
{"property": "XPS core-level shifts at a defect", "host": "monoclinic ZrO₂", "formula": "ZrO2", "space_group": "P2_1/c", "defect": "Nb on a site of Zr next to an interstitial H", "symbol": "Nb_Zr–H_i(0)", "charge": 0, "series": ["Core-level shifts of Nb in monoclinic ZrO₂", "Core-level shifts of the host's atoms around a guest on a site of Zr next to an interstitial H in monoclinic ZrO₂"], "method": "Every value is calculated by DFT, and not measured, in the plane-wave PAW program VASP 6.6.1. The cell has 144 sites, on a lattice from r²SCAN in our DFT code, with one mean-value k-point, a cutoff of 410 eV and the PAW files H, Nb_sv, O and Zr_sv. The start is the lowest state of this charge in an earlier search of many sites, shapes and spins, in r²SCAN and HSE06. Its relaxation is in the meta-GGA r²SCAN, as a closed shell. That state's bonds, charges and core levels are used to choose at most three atoms, within 5.5 Å of the defect. On that structure, r²SCAN, the screened hybrid HSE06 and the GGA PBEsol give each one's binding energy as the difference of two total energies (ΔSCF), without and with a whole core hole. Its electron leaves the cell, the valence electrons relax, and the atoms and the other core electrons are held. The hole has no spin, and there is no spin–orbit coupling. Such an energy holds a constant of the PAW file, so only its shift is given, from a reference in the same supercell. Our own code aligns each cell with the perfect one by its far atoms' core levels, and takes out the potential of a charged defect's images, as Kumagai and Oba's point charges (Phys. Rev. B 89, 195205) in the crystal's calculated static permittivity. Bader charges are from critic2, with the smooth valence density summed in the whole density's basins, so they can differ from all-electron ones. The warm-ups start from neutral atoms' density, which in a charged cell draws a harmless warning from VASP's mixer (BRMIX).", "definitions": "A positive shift is to a higher binding energy. It's that between two peaks of one sample, with one Fermi level, in the limit of few defects. A defect that moves the Fermi level also moves all the peaks together, which isn't counted. A charged defect's own potential is counted, with no screening by free carriers or by a nearby defect of the other sign. The initial-state part is from the Kohn–Sham core level in the ground state, and the screening part is the rest, which is negative where the electrons screen the hole better than at the reference. The final state is the one that an SCF with a closed shell reached, and there are no satellites, widths or intensities. Few atoms lie beside a dilute defect, so a shift doesn't show that its peak could be seen. A small v is a vacancy.", "lab_check": "This method missed its lab check, whose mark was a mean miss of 25%. On 36 shifts of a host's atom with one or two known bonds changed, r²SCAN's mean miss was 0.63 eV, or 56% of the measured shifts' mean size (59% in HSE06 and 52% in PBEsol). Of the 34 that were measured at 0.3 eV or more, it gave 33 the right sign and 1 almost no shift, but it gave the smaller shift of Si–H in silicon the wrong sign. All are lines of O, C, Si, Ge or As, so no metal's line was checked, and none was measured at a lone defect in a bulk crystal. They are of the same bond at a surface, at an interface or in a film, where its strain, screening and charge differ. Our shift was too large in 13 of the 14 where our defect was charged (mostly O–H), and too small in 15 of the 22 where it was neutral. On 6 shifts between two forms of a guest, mostly in heavily doped or implanted samples, r²SCAN's mean miss was 2.55 eV (89%), with every sign right. Most of that miss is from two shifts in SiO₂ between forms of opposite charge, which it made about 2.5 times too large.", "known_error": "In our tests in r²SCAN, a cell about twice as large moved 35 shifts at 16 charged defects by a mean 0.02 eV (1.5% of their mean size) and at most 0.08, and 12 shifts at 6 neutral ones by a mean 0.04 eV (6%) and at most 0.15, at a deep defect in silicon. A cutoff of 600 eV with harder PAW files for the light elements moved 20 shifts by a mean 0.01 eV (0.7%). Like atoms' core levels in the perfect cells differ by up to 0.04 eV, and mostly by under 0.01, so a shift of under 0.1 eV means little. Searching 61 defects again, with three times the random moves, found a lower state at 7 of their 183 stable charges (4%).", "notes": ["H has no core level."], "lines": [{"line": "Nb 3d", "atom": "Nb1", "which": "the defect's own Nb", "neighbours_in_r²SCAN": "1 H at 1.71 Å and 7 O at 1.96 to 2.31 Å", "Bader_charge_in_r²SCAN_e": 2.62, "against": "the line of Nb_Zr(+1) in the same crystal", "shift_eV": {"r²SCAN": -1.15, "HSE06": -1.34, "PBEsol": -1.1}, "agreement_between_methods": "The three methods agree on the sign. They span 0.24 eV, or 20% of their mean size.", "parts_in_r²SCAN_eV": {"initial_state": -1.06, "screening": -0.09}, "alignment_and_images_included_in_r²SCAN_eV": -0.15, "reference_sites_in_r²SCAN": [{"neighbours": "7 O at 1.92 to 2.26 Å", "Bader_charge_e": 2.83}]}, {"line": "O 1s", "atom": "O3", "which": "the O whose bonds the defect changes most, or one of several such, which is on or near a site of its own, 2.0 Å from the nearest part of the defect", "neighbours_in_r²SCAN": "1 Nb at 1.96 Å and 2 Zr at 2.11 to 2.22 Å", "Bader_charge_in_r²SCAN_e": -1.24, "against": "the line of O on the same kind of site in the perfect crystal", "shift_eV": {"r²SCAN": 0.29, "HSE06": 0.3, "PBEsol": 0.29}, "shift_from_the_mean_line_of_all_its_sites_eV": {"r²SCAN": 0.07, "HSE06": 0.05, "PBEsol": 0.07}, "agreement_between_methods": "The three methods agree on the sign. They span 0.01 eV, or 3% of their mean size.", "parts_in_r²SCAN_eV": {"initial_state": 0.46, "screening": -0.17}, "alignment_and_images_included_in_r²SCAN_eV": 0.01, "reference_sites_in_r²SCAN": [{"share": 0.5, "neighbours": "4 Zr at 2.15 to 2.27 Å", "Bader_charge_e": -1.36, "shift_from_the_mean_eV": 0.22}, {"is_this_atom's": true, "share": 0.5, "neighbours": "3 Zr at 2.05 to 2.16 Å", "Bader_charge_e": -1.3, "shift_from_the_mean_eV": -0.22}]}], "structure_in_r²SCAN": {"shape": "One Nb lies on a 7-fold site of Zr, with 1 H at 1.71 Å and 7 O at 1.96 to 2.31 Å. One H lies between the sites, with 1 Nb at 1.71 Å, 6 O at 2.11 to 2.41 Å and 1 Zr at 2.47 Å. Those two atoms are 1.71 Å apart.", "largest_force_eV_per_Å": 0.03, "triplet_above_the_closed_shell_at_this_structure_and_k_point_eV": 2.62, "nearest_and_most_shifted_atoms": {"columns": "atom, x, y and z (Å from the defect's middle), Bader charge (e), and initial-state shift (eV; Nb 3d, O 1s and Zr 3d) from its own site in the perfect crystal, or for one of the defect's own atoms from its reference", "rows": ["Nb1 0.371 -0.051 -0.769 +2.62 -1.06", "H2 -0.371 0.051 0.770 -0.30 –", "O3 -1.223 1.038 -1.109 -1.24 +0.46", "O4 -0.630 -1.746 -0.321 -1.24 +0.24", "O5 1.179 1.459 0.503 -1.31 +0.08", "O6 -0.321 -0.701 -2.693 -1.27 +0.09", "O7 1.987 -1.154 -1.795 -1.33 -0.01", "O8 -1.281 -0.832 2.584 -1.29 -0.03", "O9 1.633 -1.112 0.765 -1.33 +0.04", "O10 1.511 1.488 -2.056 -1.34 -0.02", "O11 -1.729 1.905 1.496 -1.29 +0.01", "Zr12 0.002 -2.191 1.736 +2.66 +0.12", "Zr13 -2.910 0.381 2.216 +2.66 +0.00", "O14 0.671 1.491 3.155 -1.36 +0.00", "Zr15 2.259 0.387 2.174 +2.66 -0.02", "Zr16 0.014 2.991 1.773 +2.66 +0.02", "Zr17 -2.484 2.578 -0.407 +2.66 +0.11", "Zr18 2.703 2.561 -0.456 +2.66 -0.14", "O19 -3.567 1.507 -2.052 -1.36 +0.10"]}, "references": {"Nb_Zr(+1)": "One Nb lies on a 7-fold site of Zr, with 7 O at 1.92 to 2.26 Å."}, "primitive_cell_Å": ["5.1534 0.0000 -0.0098", "0.0000 5.2249 0.0000", "-0.8617 0.0000 5.2606"], "supercell_matrix": [[-1, -2, -1], [1, -2, 1], [-2, 1, 1]], "nearest_image_Å": 12.5}, "run_times": ["r²SCAN relaxation in VASP, with core levels and a triplet's single point, 2 runs (144 to 145 atoms): 890 to 1,502 s each on 16 vCPUs (AMD EPYC, Intel Xeon).", "r²SCAN relaxation of the perfect cell in VASP, with core levels and Bader charges (144 atoms): 405 s on 16 vCPUs (AMD EPYC).", "r²SCAN single point in VASP, and its Bader charges in critic2, 3 runs (144 to 145 atoms): 184 to 312 s each on 16 vCPUs (AMD EPYC, Intel Xeon).", "r²SCAN single points without a core hole and with each, in VASP, from a semilocal warm-up, 3 runs (144 to 145 atoms): 598 to 1,109 s each on 16 vCPUs (AMD EPYC).", "HSE06 single point without a core hole, in VASP, from a semilocal warm-up, 3 runs (144 to 145 atoms): 890 to 1,716 s each on 16 vCPUs (AMD EPYC, Intel Xeon).", "HSE06 single point with a core hole, in VASP, from a semilocal warm-up, 5 runs (144 to 145 atoms): 1,145 to 1,305 s each on 16 vCPUs (AMD EPYC, Intel Xeon).", "PBEsol single points without a core hole and with each, in VASP, from a semilocal warm-up, 3 runs (144 to 145 atoms): 247 to 523 s each on 16 vCPUs (AMD EPYC, Intel Xeon).", "PBEsol single point without a core hole, in VASP, from a semilocal warm-up (144 atoms): 140 s on 16 vCPUs (AMD EPYC)."]}